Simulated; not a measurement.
{"title": "Diffusion of Ag through Al, by vacancies", "series": ["Ag in elemental metals, on the host's site", "Guests in Al, on the host's site"], "method": "Plane-wave PAW DFT in our DFT code, in a neutral periodic cell of the ideal crystal, of fixed size, at 0 K, with no zero-point energy or spin–orbit coupling. The learned potential PET-MAD-S 1.6 proposed starting structures, and gives none of the values. r²SCAN relaxed them with quicker settings: a 2×2×2 k-mesh, a smearing of 0.2 eV, coarser grids, larger cores for a host's late metals, and plane waves that fade out around 390 eV. r²SCAN's energies are single points at those structures, on a 9×9×9 mesh (interpolated from a coarser one) with that cutoff at 450 eV and a search for lower electronic and magnetic states, and are extrapolated from a smearing of 0.1 eV to none. PBEsol, RPBE and optB86b-vdW gave single points on the coarse mesh, with spin only where r²SCAN has moments and with those structures stretched to each one's own lattice, and take r²SCAN's correction for the mesh.", "search": "The potential found 3 forms and tried 17 paths between them. r²SCAN then made 4 relaxations, screened the saddles that could matter by single points, and made 4 climbing-image elastic bands, from bent starts. No saddle's vibrations were calculated. The search allows one vacancy, within 5.1 Å of the guest, and at most one host atom on a wrong site, so it leaves out clusters of vacancies. This is diffusion through the perfect lattice, while in a real film grain boundaries are often much faster.", "definitions": "The migration barrier is the highest saddle of the lowest path found on which the guest can travel without end, over the defect's lowest form. The pair has to travel as a whole, so the vacancy must also get round the guest, or leave it and come back. A binding energy is positive where the two attract. The activation energies are the highest saddle over the lone guest on its site, with and without the cost of making the vacancy, and hold at low temperature while few guests are paired. But where a vacancy costs less than the binding energy, most guests on these sites are paired in equilibrium, so the one with equilibrium vacancies counts from the pair, and equals the migration barrier. Clusters aren't allowed for. A guest that prefers another sort of site has to pay that difference too. A removed host atom joins the host. A relaxation volume is by how much the defect would swell a free crystal, and directions are on the conventional cell's three axes.", "known_errors": "Against measurements, the main method's activation energies were 7% off on average (0.23 eV, and at worst 32% too low, for Pt in Pt) for self-diffusion in 9 metals, and 6% off on average (0.22 eV, and at worst 17% too high, for Al in Zr) for 14 solutes in Ni, W, Ti and Zr. Differences between guests in one host were off by 0.28 eV, which is 74% of their mean size, and 10 of the 11 over 0.3 eV had the right sign. That misses our mark for the differences. The barrier wasn't checked apart from the other terms. In tests, a final mesh 1.6 times as dense moved 9 barriers by 0.01 eV on average (0.4% of their size, and 0.03 eV at most), and 21 vacancies' formation energies by 0.03 eV on average (1.4% of their size, and 0.13 eV at most). Cells of twice the size moved 14 barriers by 0.09 eV on average (3.0% of their size, and 0.39 eV at most), and 12 vacancies' formation energies by 0.07 eV on average (2.3% of their size, and 0.29 eV at most). VASP in our DFT code's place moved 7 barriers by 0.01 eV on average (0.3% of their size, and 0.02 eV at most), and 4 vacancies' formation energies by 0.01 eV on average (0.3% of their size, and 0.02 eV at most). The search can miss a lower path or form. Of 53 routes that a test searched again, twice as hard and with other potentials, 4 ended with a saddle or a resting form over 0.1 eV lower, and 2 with one that much higher, by up to 23% of the barrier. Binding energies are less sure in proportion. The denser mesh moved 7 of them by 0.03 eV on average (9% of their size, and 0.06 eV at most), and the larger cells moved 10 by 0.04 eV (10%, and 0.14 eV at most).", "host": {"name": "Al", "structure": "face-centred cubic", "space_group": "Fm-3m (225)", "r²SCAN lattice constants, Å": [3.995, 3.995, 3.995], "r²SCAN bulk modulus, GPa": 91, "supercell": "108 sites, at least 11.98 Å from their images"}, "values": {"migration barrier, eV": {"r²SCAN": 0.76, "PBEsol": 0.59, "RPBE": 0.6, "optB86b-vdW": 0.53}, "vacancy's formation energy, eV": {"r²SCAN": 0.73, "PBEsol": 0.69, "RPBE": 0.55, "optB86b-vdW": 0.52}, "activation energy with equilibrium vacancies, eV": {"r²SCAN": 1.4, "PBEsol": 1.24, "RPBE": 1.1, "optB86b-vdW": 1.04}, "binding energy of the lowest pair, eV": {"r²SCAN": 0.1, "PBEsol": 0.04, "RPBE": 0.04, "optB86b-vdW": 0.01}, "activation energy at a fixed concentration of vacancies, eV": {"r²SCAN": 0.66, "PBEsol": 0.55, "RPBE": 0.56, "optB86b-vdW": 0.52}, "r²SCAN binding energy of a pair 4.89 Å apart, eV": 0.0, "the path's highest hop that moves the guest": {"in which": "the guest moves 2.72 Å", "its top over the lowest pair, eV": {"r²SCAN": 0.56, "PBEsol": 0.53, "RPBE": 0.44, "optB86b-vdW": 0.45}}, "directions": "That barrier is for travel in all three dimensions.", "agreement": "r²SCAN, PBEsol, RPBE and optB86b-vdW put the migration barrier from 0.53 to 0.76 eV, a spread of 30% of r²SCAN's value."}, "rates": {"about": "Each is log₁₀ of a rate in s⁻¹, as ν exp(−E/kT) with that functional's energy. ν is 4.3 THz, the frequency in a sine-shaped well of the limiting hop's r²SCAN height, length and mass. That leaves out the entropy and the number of equivalent hops, which can add two or more decades, and an error of 0.1 eV is 0.75 decades at 400 °C.", "one pair's passages over the highest saddle": {"100 °C": {"r²SCAN": 2.4, "PBEsol": 4.7, "RPBE": 4.5, "optB86b-vdW": 5.5}, "400 °C": {"r²SCAN": 7.0, "PBEsol": 8.3, "RPBE": 8.2, "optB86b-vdW": 8.7}, "800 °C": {"r²SCAN": 9.1, "PBEsol": 9.9, "RPBE": 9.8, "optB86b-vdW": 10.1}}, "one guest atom's, with equilibrium vacancies": {"100 °C": {"r²SCAN": -6.2, "PBEsol": -4.1, "RPBE": -2.2, "optB86b-vdW": -1.4}, "400 °C": {"r²SCAN": 2.2, "PBEsol": 3.3, "RPBE": 4.4, "optB86b-vdW": 4.8}, "800 °C": {"r²SCAN": 6.1, "PBEsol": 6.8, "RPBE": 7.5, "optB86b-vdW": 7.7}}}, "the lowest form, in r²SCAN": {"form": "The guest is on a site of Al, 0.05 Å from its centre. Empty site: Al (2.8 Å from the guest).", "guest's nearest atoms' distances, Å": {"Al": [2.8, 2.8, 2.8, 2.8, 2.83, 2.84, 2.86, 2.86, 2.86, 2.86, 2.89]}, "guest's moment, μB": 0.0, "relaxation volume, Å³": -2.8, "atoms around the guest (x y z from it, Å)": "Al 1.97 -1.98 -0.02; Al -0.02 -1.98 1.98; Al 1.97 1.99 -0.02; Al -0.02 1.99 1.97; Al 1.97 0.00 -2.04; Al -2.04 0.00 1.97; Al -0.04 -2.00 -2.04; Al -2.04 -2.00 -0.04; Al -0.04 2.01 -2.04; Al -2.04 2.01 -0.04; Al -2.04 0.00 -2.04"}, "the highest saddle, in r²SCAN": {"on a hop in which": "an atom of Al moves 2.79 Å", "that atom's nearest atoms' distances, Å": {"Ag": [2.57], "Al": [2.59, 2.59, 2.6, 3.08, 3.08, 3.09, 3.09]}, "guest's nearest atoms' distances, Å": {"Al": [2.57, 2.76, 2.76, 2.79, 2.81, 2.81, 2.83, 2.83, 2.86, 2.86, 2.96]}, "guest's moment, μB": 0.0, "relaxation volume, Å³": 1.1, "atoms around the guest (x y z from it, Å)": "Al 1.04 -1.03 2.12; Al -1.99 -0.04 -1.91; Al 0.04 1.99 -1.91; Al -1.97 1.97 0.12; Al 0.04 -2.06 -1.92; Al 2.06 -0.04 -1.92; Al -1.95 -2.05 0.13; Al 2.05 1.95 0.13; Al -1.90 -0.07 2.14; Al 0.07 1.90 2.14; Al 2.09 -2.09 -0.01"}, "path": {"about": "Energies here are r²SCAN's with the quicker settings, over form A, which is the lowest with the final ones. These hops can be repeated without end, and each round advances the guest by 1.41 Å along [0 1 -1] on average.", "forms": {"A": {"energy, eV": 0.0, "form": "The guest is on a site of Al, 0.05 Å from its centre. Empty site: Al (2.8 Å from the guest)."}}, "hops": [{"from": "A", "to": "A", "in which": "an atom of Al moves 2.79 Å", "top, eV": 0.81}, {"from": "A", "to": "A", "in which": "the guest moves 2.72 Å", "top, eV": 0.54}]}, "run_times": ["r²SCAN relaxation of the perfect supercell, in our DFT code (108 atoms): 19 s on 16 vCPUs (AMD EPYC).", "r²SCAN single points at the full cutoff, on the fine mesh with a search for lower electronic states, and on the coarse mesh, in our DFT code, 8 runs (107 to 108 atoms): 19 to 28 s each on one H100.", "single points in PBEsol, RPBE, optB86b-vdW, in our DFT code, 4 runs (107 to 108 atoms): 8 to 20 s each on one H100.", "relaxations of a reference crystal or molecule in each functional, in our DFT code, 4 runs (1 atoms): 5 to 16 s each on 8 vCPUs (AMD EPYC, Intel Xeon).", "a search for forms and paths with the learned potential PET-MAD-S 1.6, which only proposes structures (107 atoms): 163 s on 8 vCPUs (AMD EPYC).", "a stretch of the search for the lowest path, which is many r²SCAN relaxations and elastic bands, in our DFT code (107 atoms): 59 s on one H100.", "a search for single sites' forms with the learned potential PET-MAD-S 1.6, which only proposes structures, 2 runs (107 to 108 atoms): 68 to 176 s each on 4 vCPUs (AMD EPYC).", "r²SCAN relaxations of one site, in our DFT code, 2 runs (107 to 108 atoms): 16 to 25 s each on 8 vCPUs (AMD EPYC, AMD EPYC 9755)."]}